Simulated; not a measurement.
{"formula": "Cr4WF12", "space_group": "I4/mmm", "property": "relaxed structure and formation energy", "method": {"name": "r²SCAN+U (U = 1 eV on Cr and 3 eV on W)", "program": "dft", "known_error": "On oxides and halides with a U in our tests, it missed measured formation enthalpies by 0.03 eV per atom and volumes by 1% on average. Its competing phases and elements may have used any of our builds. Put on one zero, their energies agreed within 0.13 meV per atom in nine of ten, but about one magnetic run in fifty ended in another state."}, "notes": ["A learned potential took the relaxation's first steps, and DFT finished it. No distortion of lower symmetry was looked for, except any that an order of spins or orbitals brings, so the crystal may be unstable against one.", "The values with spin–orbit coupling rest on a further run, with no atom moved and the spins started along c. All the others leave it out.", "The hull is built from a list of measured and predicted phases of these elements, in the same method. Most of those were relaxed by a learned potential and then loosely by DFT, which in a few left the potential's cell as it was.", "The energies of the metals with a U, and of O₂, F₂ and Cl₂, each have a shift that is fitted to measured formation enthalpies.", "In our tests on fluorides of Cr and Co, the method favoured the metal's higher valence by about 0.2 eV per metal atom, which bears on the energy above the hull.", "A label such as F1 counts that element's sites, in the structure's order.", "The formation energy is relative to Cr's fitted energy, W's fitted energy and F₂'s fitted energy.", "Our list of phases has no other structure of this formula, so none was compared.", "The formation energy isn't corrected for spin–orbit coupling.", "The gap in r²SCAN+U may be too narrow, but a U on Mo or W can also open a gap in a crystal that is really a metal.", "The magnetic orders were compared without spin–orbit coupling, which is strong on W, and can change which is lowest.", "r²SCAN+U can choose the wrong magnetic order, or give one to a crystal that really has none."], "caution": "Some of these results are doubtful; see the notes after them.", "values": {"formation_energy_eV_per_atom": -2.626, "energy_above_hull_meV_per_atom": 239, "band_gap_eV": 1.01, "gap_is_direct": false, "least_direct_gap_eV": 1.05, "density_g_per_cm3": 4.04, "volume_Å3_per_atom": 14.98, "magnetic_order": "ferromagnetic", "kind_of_order_is_decided_in_this_method": true, "net_moment_μB_per_formula_unit": 18.0, "band_gap_with_spin_orbit_eV": 1.01, "dimensions_of_bonding": 3, "is_polar": false, "nearest_neighbours_Å": {"Cr–F": 1.94, "W–F": 2.09}, "neighbours": {"Cr": "6 F (2 at 1.94 and 4 at 2.20 Å, the nearest two 180° apart)", "W": "8 F at 2.09 Å [WF₈ cube]", "F1": "2 Cr at 1.94 Å (144° apart)", "F2": "1 W at 2.09 Å and 2 Cr at 2.20 Å"}, "shortest_distances_of_other_pairs_Å": {"Cr–W": 3.47, "Cr–Cr": 3.7}, "lowest_mixture_of_other_formulas": [{"formula": "CrF3", "space_group": "R-3c", "share_of_atoms": 0.941, "formation_energy_eV_per_atom": -3.044, "structure_is_from": "the Materials Project"}, {"formula": "W", "share_of_atoms": 0.059}], "energy_above_that_mixture_meV_per_atom": 239}, "structure": {"cell": {"a": 8.301, "c": 7.392}, "sites": [["Cr", "8f", 0.25, 0.25, 0.25], ["W", "2a", 0, 0, 0], ["F", "8h", 0.3009, 0.3009, 0], ["F", "16n", 0, 0.2048, 0.165]], "relaxed_in": "r²SCAN+U (U = 1 eV on Cr and 3 eV on W)", "before_relaxation": {"source": "a calculated one from the Alexandria database", "space_group": "I4/mmm", "cell": {"a": 8.44, "c": 7.552}, "sites": [["Cr", "8f", 0.25, 0.25, 0.25], ["W", "2a", 0, 0, 0], ["F", "8h", 0.3004, 0.3004, 0], ["F", "16n", 0, 0.2058, 0.1649]]}}, "notes_on_the_results": {"notes": ["Through its 6 F, Cr shares edges with 2 W, and corners with 6 Cr (Cr–F–Cr 141 to 144°). Through its 8 F, W shares edges with 8 Cr.", "The lowest calculated mixture of competing phases rests on the fitted energy of W, with which that metal's compounds are usually off by 0.1 eV for each of its atoms, and seldom by over 0.3. Alloys and other metal-rich compounds of W are left out in r²SCAN+U, and one of them might lower the mixture.", "The gap depends on the magnetic order: on the k-points of the final runs in r²SCAN+U, an order with opposed spins at +3.1 meV per Cr or W atom has a gap about 0.4 eV wider than the given order's.", "Occupations of the d shells' natural orbitals, out of 1 for each spin, with U = 1 eV on Cr and 3 eV on W: Cr, majority 0.98 × 3, 0.97, 0.17 and minority 0.12, 0.06, 0.05, 0.04, 0.02; W, majority 0.99, 0.98, 0.27 × 2, 0.26 and minority 0.22 × 3, 0.10, 0.09.", "The electrons with a U may settle in several states, and this is the lowest that a search found in this cell.", "The band gap is indirect, from the zone-boundary point k = (1, 0, 0) to Γ. Both edges of the gap belong to the majority spin. The least direct gap within one spin lies at Γ. Here k is in the reciprocal axes of the conventional cell."]}, "run_times": {"relaxation_and_ground_state": ["The learned potential PET-OMat, first guess at the structure, which DFT may not use (17 atoms): 15 s on 4 vCPUs (AMD EPYC).", "r²SCAN+U single point, 11 runs (spin-polarised): from 9 s (17 atoms, 3×3×3 k-mesh, light settings) to 31 s (34 atoms, 16 k-points, light settings) on 4 vCPUs (AMD EPYC), summing to 3.1 min.", "r²SCAN+U single point, 4 runs (spin-polarised): from 11 s (34 atoms, 16 k-points, light settings) to 57 s (34 atoms, 108 k-points) on 16 vCPUs (AMD EPYC), summing to 92 s.", "r²SCAN+U search for the lowest filling of the orbitals, 2 runs (17 atoms, spin-polarised, light settings): 12 s (16 k-points) and 13 s (2×2×2 k-mesh) on 4 vCPUs (AMD EPYC).", "r²SCAN+U relaxation, 2 runs (spin-polarised): 12 s (17 atoms, 32 k-points, 6 steps) and 94 s (34 atoms, 108 k-points, 5 steps) on 16 vCPUs (AMD EPYC).", "r²SCAN+U single point with band energies, 2 runs (17 atoms, 6×6×6 k-mesh, spin-polarised): 13 s (bands at 16 k-points) and 18 s (bands at 35 k-points) on 16 vCPUs (AMD EPYC).", "r²SCAN+U single point with band energies (17 atoms, 3×3×3 k-mesh, bands at 13 k-points, spin-polarised): 16 s on 4 vCPUs (AMD EPYC).", "r²SCAN+U+SOC single point with band energies (17 atoms, 3×3×3 k-mesh, bands at 13 k-points): 54 s on 16 vCPUs (AMD EPYC).", "Together these used 92 vCPU-minutes."]}}